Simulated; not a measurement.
{"material": "amorphous Al₀.₅Ca₀.₅O₀.₇₆N₀.₃₃ on GaN", "family": "amorphous insulators on GaN and silicon carbide", "design": {"channel": "GaN", "host": "Ca", "guest": "Al", "share": 0.5, "nitrogen": 0.3}, "what": "one cell of amorphous Al₀.₅Ca₀.₅O₀.₇₆N₀.₃₃", "formula": "Al29Ca29N19O44", "method": "Quenched from the melt with the learned potential PET-MAD, which also gave the vibrations, and relaxed with its cell in r²SCAN (our DFT code). The gap with vibrations is from one snapshot, so its difference from the gap at rest is noisy. A gap is at Γ. It passes over one filled level for every 20 anions, and up to as many empty ones that are spread over fewer than ten atoms. Our DFT code is version 0.2.0, and VASP is version 6.6.1, in our patched build r10. PET-MAD gives forces in two ways, as the gradient of its energy and by a quicker direct prediction, which needn't agree with it. This cell was quenched with the gradient, and the glasses in the method's own check against measurements with the direct forces. The optical permittivity is from r²SCAN in VASP.", "check_against_measurements": {"summary": "Barriers for holes were compared with 18 photoemission values from three groups, mostly of simple oxides on GaN. A change of insulator within one group's values was 0.63 eV off, against 1.03 eV for predicting no change, but among the metal oxides alone it was hardly better than predicting no change. Barriers for electrons failed the same check (1.6 eV off, no better than no change), and oxynitrides, the interface's own dipole and the other properties are unchecked.", "properties": {"barrier for holes": {"bar": "missed, with an error in a change of 0.63 eV, where 0.5 was allowed and predicting no change gives 1.03", "least_change_taken_as_resolved": "0.65 eV"}}, "failed": {"barrier for electrons": "an error in a change of 1.63 eV, against a bar of 0.50 and 1.60 for predicting no change"}}, "known_limit": "Against 12 measured cases on GaN and SiC, ten of this method's conduction edges were within about 0.8 eV, as often high as low. MgO's was about 3 eV too low, and that of an oxide of Al and Ti 1.5 eV too high. So a change in the barrier for electrons between insulators was no better than predicting none.", "caveats": ["By our own rule, a cell is partly crystallised if its cations' strongest Bragg peak is over half a perfect crystal's. Glassy ones have 0.15 to 0.4 of it, and some lie between.", "The hybrid's gaps of these glasses can miss those of real films by about 2 eV either way. Silica's is 9.9 eV against a measured 8.9 (Afanas'ev and Stesmans, 2000), and MgO's barriers on GaN are 2.3 eV for holes and 0.1 for electrons, against a measured 1.2 and 2.8 (Supardan and colleagues, 2019)."], "quench_ps": 13.8, "partly_crystallised": false, "density_g_cm3": 2.925, "optical_permittivity_zz": 3.47, "gap_ev": {"r2scan": 2.442, "hse06": 3.231, "dielectric_dependent_pbe0": 4.248, "dielectric_dependent_pbe0_with_vibrations": 4.205}, "cations": {"Al": {"anions_around": 4.034, "median_bond_angstrom": 1.828}, "Ca": {"anions_around": 5.31, "median_bond_angstrom": 2.406}}, "largest_force_left_ev_angstrom": 0.047, "structure_from_learned_potential": {"lattice_angstrom": [[11.814, 0.0, 0.0], [0.0, 11.814, 0.0], [0.0, 0.0, 11.814]], "sites_fractional": [["N", 0.1704, 0.5602, 0.0297], ["O", 0.5414, 0.1769, 0.5914], ["N", 0.5407, 0.0461, 0.8724], ["O", 0.8706, 0.3959, 0.638], ["N", 0.1287, 0.8303, 0.0293], ["O", 0.7411, 0.6781, 0.0818], ["O", 0.0653, 0.9294, 0.2458], ["Ca", 0.4811, 0.357, 0.5493], ["Ca", 0.6228, 0.5536, 0.1656], ["Ca", 0.9568, 0.5309, 0.7899], ["O", 0.1233, 0.8119, 0.4608], ["N", 0.7303, 0.9027, 0.7296], ["O", 0.3428, 0.6582, 0.6727], ["N", 0.1571, 0.1672, 0.2986], ["Al", 0.7389, 0.4284, 0.6979], ["N", 0.3835, 0.5811, 0.8893], ["Al", 0.4002, 0.4198, 0.8572], ["Al", 0.1436, 0.2857, 0.4163], ["Ca", 0.1075, 0.4795, 0.5641], ["Ca", 0.836, 0.0022, 0.1204], ["O", 0.3322, 0.0573, 0.7239], ["Ca", 0.369, 0.6932, 0.2281], ["Ca", 0.0829, 0.0518, 0.0313], ["Al", 0.9232, 0.6734, 0.558], ["Ca", 0.8891, 0.9879, 0.8095], ["Ca", 0.1261, 0.389, 0.9373], ["Al", 0.3222, 0.5138, 0.0372], ["Ca", 0.9199, 0.247, 0.8197], ["O", 0.3325, 0.8985, 0.2944], ["Al", 0.9157, 0.1797, 0.3701], ["Al", 0.4291, 0.7372, 0.9274], ["Al", 0.1924, 0.8597, 0.8845], ["Ca", 0.5505, 0.2189, 0.773], ["O", 0.9529, 0.6593, 0.9275], ["Ca", 0.9178, 0.8774, 0.403], ["Ca", 0.6918, 0.0642, 0.5572], ["Al", 0.0973, 0.6818, 0.9667], ["O", 0.1455, 0.2188, 0.7708], ["O", 0.232, 0.5936, 0.4591], ["N", 0.3252, 0.3593, 0.9769], ["Ca", 0.8375, 0.2693, 0.076], ["N", 0.1914, 0.3729, 0.288], ["Al", 0.1086, 0.034, 0.3452], ["N", 0.1053, 0.9635, 0.7952], ["O", 0.5182, 0.9916, 0.1217], ["Al", 0.6898, 0.4159, 0.9052], ["Ca", 0.6128, 0.8251, 0.1105], ["O", 0.9001, 0.1526, 0.6557], ["N", 0.3491, 0.8619, 0.8732], ["Ca", 0.5043, 0.3347, 0.0761], ["Al", 0.7261, 0.8001, 0.6144], ["O", 0.7109, 0.4208, 0.0508], ["Al", 0.8109, 0.7108, 0.2181], ["Al", 0.0811, 0.7969, 0.1742], ["N", 0.1816, 0.4637, 0.753], ["O", 0.4349, 0.7602, 0.074], ["O", 0.5679, 0.7694, 0.8667], ["Ca", 0.3417, 0.9339, 0.0961], ["Ca", 0.078, 0.1088, 0.5942], ["O", 0.3884, 0.3393, 0.7293], ["O", 0.7318, 0.8788, 0.4843], ["Al", 0.236, 0.3256, 0.7004], ["Al", 0.3574, 0.6521, 0.5248], ["O", 0.7824, 0.6535, 0.5919], ["O", 0.1337, 0.2387, 0.0712], ["N", 0.9909, 0.2975, 0.4492], ["Ca", 0.5305, 0.1249, 0.2537], ["Al", 0.2915, 0.2411, 0.2699], ["Al", 0.1251, 0.6787, 0.4022], ["Ca", 0.5539, 0.6051, 0.7361], ["O", 0.9689, 0.3973, 0.1845], ["O", 0.7288, 0.3118, 0.8003], ["O", 0.9612, 0.7024, 0.1849], ["O", 0.9295, 0.1764, 0.2212], ["Ca", 0.4322, 0.8406, 0.6778], ["O", 0.9168, 0.1139, 0.9626], ["O", 0.1714, 0.706, 0.2624], ["Al", 0.6668, 0.8743, 0.3528], ["O", 0.5824, 0.7426, 0.6121], ["Ca", 0.3614, 0.1299, 0.5363], ["O", 0.557, 0.9835, 0.3854], ["O", 0.6221, 0.4571, 0.6178], ["Ca", 0.1093, 0.5301, 0.2043], ["Ca", 0.8848, 0.4641, 0.3539], ["O", 0.4534, 0.5502, 0.4728], ["O", 0.6551, 0.1727, 0.0941], ["Ca", 0.6359, 0.615, 0.4656], ["N", 0.2749, 0.0837, 0.9498], ["Al", 0.2519, 0.8781, 0.427], ["O", 0.2075, 0.0147, 0.4645], ["N", 0.7764, 0.8637, 0.2489], ["Al", 0.3913, 0.0133, 0.8617], ["N", 0.4208, 0.5104, 0.1629], ["Al", 0.2035, 0.0851, 0.8065], ["Ca", 0.885, 0.5323, 0.0606], ["O", 0.5437, 0.3924, 0.8918], ["N", 0.7541, 0.5896, 0.3026], ["O", 0.7359, 0.532, 0.8162], ["N", 0.7191, 0.9362, 0.981], ["O", 0.3688, 0.1985, 0.1493], ["O", 0.0261, 0.6251, 0.649], ["O", 0.4091, 0.2552, 0.3651], ["Al", 0.882, 0.2674, 0.5592], ["Al", 0.6091, 0.0508, 0.0161], ["Al", 0.2807, 0.2195, 0.0269], ["Al", 0.635, 0.9173, 0.8487], ["O", 0.5525, 0.7741, 0.3163], ["Al", 0.0709, 0.2774, 0.2056], ["O", 0.9273, 0.82, 0.5818], ["N", 0.3714, 0.8079, 0.4924], ["Ca", 0.3561, 0.4555, 0.3415], ["O", 0.9315, 0.3956, 0.9292], ["O", 0.9802, 0.0542, 0.4234], ["Ca", 0.0966, 0.8037, 0.661], ["Ca", 0.7742, 0.7312, 0.9049], ["Al", 0.4566, 0.8709, 0.3786], ["O", 0.789, 0.2031, 0.4518], ["N", 0.2233, 0.2859, 0.5497], ["Al", 0.2589, 0.5974, 0.7852], ["O", 0.9931, 0.6127, 0.4298], ["O", 0.1659, 0.7141, 0.8295]]}, "structure_after_r2scan": {"lattice_angstrom": [[11.772, -0.021, 0.081], [-0.021, 11.664, -0.227], [0.081, -0.227, 12.056]], "sites_fractional": [["N", 0.1696, 0.5581, 0.0267], ["O", 0.5376, 0.1792, 0.5862], ["N", 0.541, 0.0514, 0.8845], ["O", 0.8715, 0.3996, 0.6413], ["N", 0.1299, 0.8304, 0.035], ["O", 0.7405, 0.6745, 0.0873], ["O", 0.0666, 0.9193, 0.2594], ["Ca", 0.4794, 0.3615, 0.5509], ["Ca", 0.6223, 0.5521, 0.1693], ["Ca", 0.959, 0.527, 0.7901], ["O", 0.1284, 0.8133, 0.4653], ["N", 0.7125, 0.9207, 0.7191], ["O", 0.3214, 0.6685, 0.6687], ["N", 0.1573, 0.1667, 0.2967], ["Al", 0.7377, 0.4254, 0.6995], ["N", 0.3846, 0.5796, 0.8815], ["Al", 0.4016, 0.4174, 0.8557], ["Al", 0.1453, 0.29, 0.4139], ["Ca", 0.1068, 0.4828, 0.5666], ["Ca", 0.8318, 0.005, 0.1207], ["O", 0.344, 0.0492, 0.7268], ["Ca", 0.3658, 0.697, 0.2204], ["Ca", 0.0749, 0.0506, 0.009], ["Al", 0.926, 0.6888, 0.5705], ["Ca", 0.9037, 0.9668, 0.735], ["Ca", 0.1234, 0.3823, 0.932], ["Al", 0.3215, 0.5132, 0.0329], ["Ca", 0.9003, 0.2309, 0.8273], ["O", 0.3363, 0.8974, 0.2969], ["Al", 0.9162, 0.1815, 0.3734], ["Al", 0.4312, 0.7376, 0.9247], ["Al", 0.1937, 0.857, 0.8901], ["Ca", 0.5433, 0.2106, 0.7684], ["O", 0.9521, 0.6556, 0.9323], ["Ca", 0.9229, 0.8749, 0.4076], ["Ca", 0.6826, 0.0653, 0.5457], ["Al", 0.096, 0.6802, 0.9699], ["O", 0.1554, 0.2124, 0.7616], ["O", 0.2324, 0.5946, 0.457], ["N", 0.3243, 0.3573, 0.9721], ["Ca", 0.8356, 0.2692, 0.0842], ["N", 0.1915, 0.3744, 0.2892], ["Al", 0.1092, 0.0345, 0.3459], ["N", 0.1095, 0.9577, 0.8006], ["O", 0.5145, 0.9919, 0.1268], ["Al", 0.6886, 0.4125, 0.9031], ["Ca", 0.6093, 0.8238, 0.116], ["O", 0.9086, 0.1542, 0.6513], ["N", 0.3502, 0.8603, 0.8754], ["Ca", 0.5032, 0.3304, 0.0696], ["Al", 0.7068, 0.8044, 0.6148], ["O", 0.707, 0.4174, 0.0462], ["Al", 0.8127, 0.7087, 0.2194], ["Al", 0.0817, 0.7929, 0.1771], ["N", 0.1749, 0.4631, 0.752], ["O", 0.4328, 0.7605, 0.0692], ["O", 0.5706, 0.7683, 0.8627], ["Ca", 0.3371, 0.9375, 0.0983], ["Ca", 0.0884, 0.1254, 0.5877], ["O", 0.3878, 0.341, 0.7258], ["O", 0.7316, 0.8693, 0.4839], ["Al", 0.2361, 0.3271, 0.6963], ["Al", 0.3568, 0.6565, 0.5254], ["O", 0.783, 0.6692, 0.597], ["O", 0.131, 0.238, 0.0718], ["N", 0.9925, 0.3031, 0.4515], ["Ca", 0.5323, 0.1257, 0.2577], ["Al", 0.2913, 0.2414, 0.2667], ["Al", 0.126, 0.6793, 0.4024], ["Ca", 0.5597, 0.6061, 0.7404], ["O", 0.9695, 0.3972, 0.1847], ["O", 0.7234, 0.3071, 0.7932], ["O", 0.963, 0.6939, 0.1832], ["O", 0.9285, 0.1791, 0.2278], ["Ca", 0.4308, 0.8488, 0.6803], ["O", 0.9079, 0.1202, 0.9753], ["O", 0.1707, 0.7024, 0.2639], ["Al", 0.6707, 0.868, 0.3532], ["O", 0.5715, 0.7367, 0.6119], ["Ca", 0.3633, 0.1313, 0.528], ["O", 0.5631, 0.9827, 0.3873], ["O", 0.6265, 0.4591, 0.6168], ["Ca", 0.114, 0.5256, 0.1986], ["Ca", 0.8918, 0.4711, 0.3538], ["O", 0.453, 0.5486, 0.4781], ["O", 0.6574, 0.1698, 0.1071], ["Ca", 0.6397, 0.6073, 0.4718], ["N", 0.2727, 0.0844, 0.9462], ["Al", 0.254, 0.8807, 0.4268], ["O", 0.2097, 0.0205, 0.461], ["N", 0.7815, 0.8643, 0.2508], ["Al", 0.3935, 0.0125, 0.8687], ["N", 0.4174, 0.5114, 0.1586], ["Al", 0.2103, 0.0801, 0.802], ["Ca", 0.8865, 0.5286, 0.0593], ["O", 0.5427, 0.3862, 0.8901], ["N", 0.7543, 0.5897, 0.3042], ["O", 0.7335, 0.5295, 0.8183], ["N", 0.7121, 0.929, 0.9869], ["O", 0.3669, 0.2006, 0.1447], ["O", 0.0244, 0.6309, 0.6553], ["O", 0.4086, 0.2552, 0.361], ["Al", 0.8845, 0.2702, 0.5611], ["Al", 0.6072, 0.0493, 0.0241], ["Al", 0.2777, 0.2199, 0.0272], ["Al", 0.637, 0.9218, 0.8518], ["O", 0.5526, 0.7713, 0.3117], ["Al", 0.0683, 0.2733, 0.2066], ["O", 0.9446, 0.8385, 0.5966], ["N", 0.3735, 0.8135, 0.4932], ["Ca", 0.357, 0.4598, 0.3395], ["O", 0.9285, 0.3907, 0.9246], ["O", 0.9813, 0.0571, 0.4244], ["Ca", 0.1249, 0.7968, 0.6623], ["Ca", 0.7762, 0.7342, 0.9195], ["Al", 0.4592, 0.8701, 0.3791], ["O", 0.7904, 0.2045, 0.4573], ["N", 0.2233, 0.2886, 0.5465], ["Al", 0.2568, 0.596, 0.7845], ["O", 0.9892, 0.6266, 0.4378], ["O", 0.1642, 0.7108, 0.8368]]}, "run_times": ["r²SCAN and HSE06 on the channel's crystal in our DFT code (4 atoms): 11 s on 16 vCPUs (Intel Xeon).", "melt and quench of the insulator on the channel with PET-MAD, 10 runs (305 atoms): 1,135 to 1,772 s each on 16 vCPUs (AMD EPYC, Intel Xeon).", "r²SCAN relaxation of the stack in our DFT code, 10 runs (395 atoms): 508 to 1,589 s each on 16 vCPUs (AMD EPYC, Intel Xeon).", "melt, quench and vibrations of the glass with PET-MAD, on its energy's gradient, 6 runs (121 atoms): 3,616 to 4,024 s each on 4 vCPUs (AMD EPYC).", "r²SCAN relaxation of the glass in our DFT code, 6 runs (121 atoms): 118 to 326 s each on 16 vCPUs (AMD EPYC, Intel Xeon).", "levels of the glass in our DFT code, once with HSE06 and twice with dielectric-dependent PBE0, 6 runs (121 atoms): 220 to 480 s each on 16 vCPUs (AMD EPYC, Intel Xeon)."]}